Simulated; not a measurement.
{"formula": "TlSeO2F", "space_group": "P2_1/m", "property": "band gap", "method": {"name": "HSE06, without phonons or spin–orbit coupling, but for the values that name the coupling", "program": "dft", "known_error": "In our tests on 150 semiconductors to which it gave 1 to 4 eV, HSE06 missed the measured gap by 0.3 eV on average, and was up to about 1 eV too narrow in ionic ones."}, "notes": ["HSE06's band edges were sought on its k-mesh, at points where the ground state's bands lie at or near their edges, and where its own levels pointed to a narrower gap. So a place that symmetry doesn't fix is usually taken from those bands, and is only rough.", "The change that spin–orbit coupling makes to the gap is from HSE06 made self-consistent with it.", "In our tests on five halides of Tl or Pb, HSE06's gap with the coupling was 0.4 to 1.0 eV narrower than the measured one.", "Coordinates of k are in the reciprocal axes of the conventional cell."], "structure": {"cell": {"a": 4.549, "b": 6.083, "c": 7.159, "beta": 108.07}, "sites": [["Tl", "2e", 0.1952, 0.25, 0.334], ["Se", "2e", 0.3826, 0.25, 0.8589], ["O", "4f", 0.302, 0.0331, 0.7141], ["F", "2e", 0.8127, 0.25, 0.9035]], "relaxed_in": "r²SCAN+rVV10", "starting_structure": "a calculated one, made by putting other elements into a structure from the Materials Project or the Crystallography Open Database and relaxing it with the learned potential PET-OMat"}, "values": {"band_gap_eV": 3.75, "gap_type": "indirect", "valence_top_at": "near k = (0.5, 0.37, 0)", "conduction_bottom_at": "near k = (0.5, 0.37, −0.5)", "least_direct_gap_eV": 3.88, "least_direct_gap_at": "near k = (0.5, 0.37, 0)", "band_gap_with_spin_orbit_eV": 3.72, "least_direct_gap_with_spin_orbit_eV": 3.85}, "ground_state": {"method": "r²SCAN+rVV10", "program": "dft", "energy_above_hull_meV_per_atom": 2, "band_gap_eV": 2.97, "band_gap_with_spin_orbit_eV": 2.94, "magnetic_order": "none"}, "run_times": {"this_property": ["HSE06 single point with band energies, 2 runs (10 atoms): 7 s (24 k-points, bands at 2 k-points) and 13 s (48 k-points, bands at 3 k-points) on 16 vCPUs (AMD EPYC).", "HSE06+SOC single point with band energies (10 atoms, 24 k-points, bands at 2 k-points): 50 s on 16 vCPUs (AMD EPYC).", "Together these used 19 vCPU-minutes."]}}